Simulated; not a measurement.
{"formula": "CaMn2O2(PO4)2", "space_group": "Fddd", "property": "band gap and magnetic moments under pressure", "method": {"name": "r²SCAN+U (U = 1.7 eV on Mn), from cells of slightly less and more volume with the shape and atoms relaxed, at 0 K", "program": "dft", "known_error": "In our tests of r²SCAN on nine mostly stiff crystals without moments, the gap's dE/d ln V was on average 1.0 eV from the measured one and its dE/dP 7 meV per GPa, though a soft crystal's error per GPa can be many times that, and those tests say nothing of a magnet's slopes."}, "notes": ["The remaining notes are on the crystal's structure and ground state.", "In our tests on oxides, the gap in r²SCAN with a U missed measured ones by 0.5 eV on average, and was about as often too wide as too narrow.", "r²SCAN+U can choose the wrong magnetic order, or give one to a crystal that really has none."], "values": {"gap_slope_with_pressure_meV_per_GPa": 15.2, "gap_slope_with_log_volume_eV": -2.14, "least_direct_gap_slope_with_log_volume_eV": -2.43, "log_moment_slope_with_log_volume": 0.45, "hydrostatic_bulk_modulus_GPa": 140}, "structure": {"origin_choice": 2, "cell": {"a": 7.072, "b": 11.303, "c": 15.801}, "sites": [["Ca", "8a", 0.125, 0.125, 0.125], ["Mn", "16d", 0.5, 0.5, 0.5], ["P", "16g", 0.125, 0.125, 0.3351], ["O", "16g", 0.125, 0.125, 0.5401], ["O", "32h", 0.0481, 0.3667, 0.5265], ["O", "32h", 0.1133, 0.015, 0.8576]], "relaxed_in": "r²SCAN+U (U = 1.7 eV on Mn)", "starting_structure": "a calculated one from the Materials Project"}, "ground_state": {"method": "r²SCAN+U", "program": "dft", "energy_above_hull_meV_per_atom": 90, "band_gap_eV": 0.31, "magnetic_order": "antiferromagnetic"}, "notes_on_the_results": {"notes": ["With 1% less and more volume (steps of 0.01 in ln V), and the shape and atoms relaxed, in the same magnetic order, the pressure changes by +1.43 and −1.37 GPa, which is a bulk modulus of 140 GPa. Each 1% of volume changes a by 0.21%, b by 0.39% and c by 0.40%.", "The r²SCAN+U gap changes by +21 meV when squeezed and by −22 meV when stretched, so dE/d ln V is −2.14 eV and dE/dP is 15.2 meV per GPa.", "The least direct gap changes by +24 meV when squeezed and by −25 meV when stretched, so its dE/d ln V is −2.43 eV and its dE/dP is 17.4 meV per GPa.", "The integral of the spin density's size, which is 0.40 μB per atom, changes by −0.44% when squeezed and by +0.46% when stretched, so d ln m/d ln V is 0.45."]}, "run_times": {"this_property": ["r²SCAN+U relaxation in a fixed cell, 6 runs (30 atoms, 135 k-points, spin-polarised): from 24 s (2 steps) to 61 s (5 steps) on 16 vCPUs (AMD EPYC), summing to 4.0 min.", "r²SCAN+U single point with band energies, 3 runs (30 atoms, 135 k-points, bands at 57 k-points, spin-polarised): 28 to 57 s each on 16 vCPUs, summing to 1.9 min.", "Together these used 96 vCPU-minutes."]}}